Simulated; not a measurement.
{"subject": "4H-SiC with Ge on 2.08% of the C sites (1.0×10²¹ cm⁻³)", "series": ["Dopants on 2.08% of the C sites of 4H-SiC (1.0×10²¹ cm⁻³)", "Ge on C in 4H-SiC"], "host": {"name": "4H-SiC", "space_group": "P6_3mc", "conventional_vectors_ang": {"a": [1.539, -2.665, 0.0], "b": [-3.078, 0.0, 0.0], "c": [0.0, 0.0, -10.077]}, "about": "Its lattice was relaxed beforehand in our DFT code, with r²SCAN.", "conduction_edge_at": "M", "valence_edge_at": "Γ"}, "cell": {"about": "One neutral dopant in a periodic cell with the undoped lattice, so the dopants form an ordered array, all of them substitutional, with no pairs, clusters or compensating defects. It doesn't show whether so much can be dissolved, or how much of it would be active in a real sample. In particular, one neutral dopant can't form a negative DX centre by taking another's electron.", "formula": "Si48C47Ge", "nearest_dopants_apart_ang": 10.1, "vectors_ang": [[0.0, 0.0, -10.077], [-9.233, -5.331, 0.0], [-9.233, 5.331, 0.0]]}, "structure": {"method": "r²SCAN in VASP 6.6.1 (our patched build), on a k-mesh of 3×3×3, through Γ, with our own optimiser. PBEsol first relaxed 12 starts with no symmetry in a cell of 72 atoms: the dopant on each of the 2 distinct sites, and on the best one or two, with its neighbours moved out or in, with a bond broken in either of two ways, and shaken. r²SCAN then relaxed the lowest few there, each with the symmetry that it nearly had, and the best once more with no symmetry and a bond stretched. The lowest, and up to three others that might be lower at this concentration, were then relaxed in this cell. A form with less symmetry is taken only if it's lower by about 0.03 eV. In r²SCAN, a dopant whose valence differs from the replaced atom's began with a moment, and unless one is given lost it, or was lower without it. A hybrid's own relaxation, which wasn't run, might trap a carrier that this leaves free.", "site": "C 2a, beside 4 Si (quasi-cubic)", "point_group": "3m", "keeps_the_site's_symmetry": true, "dopant's_move_ang": 0.02, "bonds_ang": ["Si 2.162", "Si 2.163", "Si 2.163", "Si 2.163"], "the_replaced_atom's_bonds_ang": ["Si 1.886", "Si 1.886", "Si 1.886", "Si 1.889"], "atoms_near_the_dopant_ang": ["Ge 0.000 0.000 0.000", "Si 0.000 0.000 -2.161", "Si -1.760 -1.016 0.742", "Si 0.000 2.032 0.742", "Si 1.760 -1.016 0.742", "C 0.000 -1.824 -2.559", "C 1.579 0.912 -2.559", "C -1.579 0.912 -2.559", "Si 0.000 0.000 3.145", "C -3.156 -0.002 0.025", "C 1.580 -2.732 0.025", "C -1.580 -2.732 0.025", "C 1.576 2.734 0.025", "C -1.576 2.734 0.025", "C 3.156 -0.002 0.025", "C -1.583 -0.914 2.608", "C 0.000 1.827 2.608", "C 1.583 -0.914 2.608", "Si -3.085 -0.001 -1.869", "Si 1.543 -2.671 -1.869", "Si -1.543 -2.671 -1.869", "Si 1.541 2.672 -1.869", "Si -1.541 2.672 -1.869", "Si 3.085 -0.001 -1.869", "Si 0.000 -3.552 0.664", "Si 3.076 1.776 0.664", "Si -3.076 1.776 0.664"], "other_forms": [{"energy_over_it_eV": 0.0, "site": "C 2b, beside 4 Si (hexagonal)", "point_group": "3m", "keeps_the_site's_symmetry": true, "dopant's_move_ang": 0.0, "bonds_ang": ["Si 2.159", "Si 2.159", "Si 2.159", "Si 2.176"]}], "notes": ["Another site or form lies close, and the other methods might prefer it."]}, "lattice_strain": {"method": "r²SCAN in VASP 6.6.1 (our patched build): the doped cell's stress, less the undoped cell's and corrected for the plane waves' cutoff and the forces left on its atoms, over the host's stiffness. This is the strain that would free the cell, to first order, averaged over the dopant's orientations. It includes the free carriers' own effect. The bands below are at the undoped lattice, and the gap's further change is the undoped host's under this strain, in r²SCAN.", "known_error": "Against measured lattices, for 17 dopants in Si, Ge, diamond, GaAs, GaSb and two oxides, the median error in the strain over the dopants' density was 0.25 Å³, or 9%, with every sign right, which passed our check. In those oxides, Nb's in SrTiO₃ was 1% too large, and Sn's in In₂O₃ 37% too small. It has no layered host.", "mean_linear_strain_percent": 0.562, "by_axis_percent": {"across c": 0.555, "along c": 0.575}, "linear_strain_over_the_dopants'_density_ang3": 5.57, "gap's_further_change_eV": -0.009}, "bands": {"method": "Each method is a self-consistent run in VASP 6.6.1 (our patched build) on the structure above, with a Gaussian smearing of 0.08 eV and no spin–orbit coupling. Our own script unfolds its orbitals by projecting them on the host's Bloch states. A doped cell's band edge is where most of the weight of the host's edge state has gone, so the dopant's own states may lie in the gap beyond it. Where the dopant splits degenerate states, an edge or valley is the mean of those that fold onto one k-point of the cell. Changes are from the same cell with no dopant, and an edge's own shift is against the mean potential at the cores of the host's atoms beyond the dopant's neighbours. A share on an atom is that of the weight within all the atoms' spheres. Carriers count as free where over half of their orbital (or 35%, if that gives a whole number of them) lies on the host's few states nearest the edge, or nearly all on its nearest dozen, and the edge itself holds some. Two filled orbitals that share one such state evenly count as one. The plane waves reach 430 eV, with the PAW files C_GW, Ge_d_GW and Si_GW. The array folds host states near the conduction edge onto each other, and the dopant's self-consistent potential mixes them. The scattering potential is the root-mean-square matrix element between those that first become nearly level, about 0.00 eV from the edge and 1.18 Å⁻¹ apart, times the cell's volume. Where a second band is nearly level at the same wavevector, the mean includes the element with it too, which may be zero by symmetry. In the Born approximation the rate of scattering between them goes as its square. It isn't a mobility, and says nothing of scattering between other states. It's left out where the dopant mixes them strongly with further levels. Levels are from the doped cell's valence edge, and their ranges are over the k-points that were run. The dopant's own are the states with over a quarter of their weight on it, within the energies that were looked at.", "known_error": "For 11 isovalent dopants in tetrahedral hosts and In₂O₃, HSE06's change of gap, with the lattice free, always had the measured sign, and a median error of 0.02 eV, or 18% (15 to 34% in the meta-GGAs). It missed our check on the differences between one host's dopants. In our tests on F in ZnO and Al in Si, a cutoff of 620 eV with finer grids moved the meta-GGAs' change of gap, Fermi level and mass by at most 1%. For Al in 54 atoms of Si, a finer k-mesh moved HSE06's by 3%, 1% and under 1%. The array's shape matters. For 147 dopants in two shapes of cell, scaled to one concentration, r²SCAN's change of gap differed by a median of 0.012 eV (28% of it), and for one in ten by over 0.04 eV, or more than its own size.", "HSE06, a screened hybrid": {"k_mesh": "2×2×2, shifted off Γ", "spin": "It was run without spin.", "outcome": "It gives no free carriers.", "undoped_gap_eV": 3.136, "gap_change_eV": -0.341, "conduction_edge": {"shift_eV": 0.01, "weight_kept_percent": 98, "on_the_dopant_percent": 1.3, "split_between": [{"shift_eV": -0.08, "weight_percent": 16}, {"shift_eV": -0.027, "weight_percent": 54}, {"shift_eV": 0.07, "weight_percent": 16}, {"shift_eV": 0.213, "weight_percent": 12}]}, "valence_edge": {"shift_eV": 0.351, "weight_kept_percent": 52, "on_the_dopant_percent": 19.0, "split_between": [{"shift_eV": -0.306, "weight_percent": 43}, {"shift_eV": 0.351, "weight_percent": 52}]}, "gap_between_the_cell's_filled_and_empty_bands_at_the_k_points_run_eV": 2.704, "conduction_band_at_the_level_that_one_electron_for_each_dopant_would_reach": {"slope_over_the_undoped_band's": 0.98, "at_each_pair_of_k_points": [0.95, 1.0], "with_only_the_seven_nearest_put_down_to_the_array": 0.98, "with_the_array's_own_slowing": 1.0, "weight_kept_percent": 95, "on_the_dopant_percent": 1.7, "mostly_in_its_shell": "s", "on_the_replaced_atom_when_undoped_percent": 0.9}, "scattering_potential_for_electrons_eV_ang3": 39.0, "dopant's_own_levels": [{"shell": "p", "lies": "in the valence band", "mean_eV": -0.27, "range_eV": [-0.29, -0.25], "filled_percent": 100, "on_the_dopant_percent": 26}], "energies_looked_at_eV": [-1.7, 6.3], "notes": ["The cell's own gap is narrower than that between these edges, since other states lie between them."]}, "r²SCAN, a meta-GGA": {"k_mesh": "5×5×5, through Γ", "spin": "It was run without spin.", "outcome": "It gives no free carriers.", "undoped_gap_eV": 2.605, "gap_change_eV": -0.315, "conduction_edge": {"shift_eV": 0.014, "weight_kept_percent": 98, "on_the_dopant_percent": 1.3, "split_between": [{"shift_eV": -0.075, "weight_percent": 17}, {"shift_eV": -0.021, "weight_percent": 54}, {"shift_eV": 0.083, "weight_percent": 15}, {"shift_eV": 0.229, "weight_percent": 12}]}, "valence_edge": {"shift_eV": 0.33, "weight_kept_percent": 54, "on_the_dopant_percent": 18.0, "split_between": [{"shift_eV": -0.298, "weight_percent": 42}, {"shift_eV": 0.33, "weight_percent": 54}]}, "gap_between_the_cell's_filled_and_empty_bands_at_the_k_points_run_eV": 2.2, "conduction_band_at_the_level_that_one_electron_for_each_dopant_would_reach": {"slope_over_the_undoped_band's": 0.97, "at_each_pair_of_k_points": [0.95, 0.98], "with_only_the_seven_nearest_put_down_to_the_array": 0.97, "with_the_array's_own_slowing": 0.99, "weight_kept_percent": 94, "on_the_dopant_percent": 1.6, "mostly_in_its_shell": "s", "on_the_replaced_atom_when_undoped_percent": 0.9}, "scattering_potential_for_electrons_eV_ang3": 40.0, "notes": ["The cell's own gap is narrower than that between these edges, since other states lie between them."]}, "TASK, a meta-GGA made for band gaps": {"k_mesh": "5×5×5, through Γ", "spin": "It was run without spin.", "outcome": "It gives no free carriers.", "undoped_gap_eV": 2.954, "gap_change_eV": -0.347, "conduction_edge": {"shift_eV": 0.015, "weight_kept_percent": 98, "on_the_dopant_percent": 1.5, "split_between": [{"shift_eV": -0.068, "weight_percent": 23}, {"shift_eV": -0.009, "weight_percent": 58}, {"shift_eV": 0.13, "weight_percent": 9}, {"shift_eV": 0.302, "weight_percent": 8}]}, "valence_edge": {"shift_eV": 0.362, "weight_kept_percent": 53, "on_the_dopant_percent": 19.0, "split_between": [{"shift_eV": -0.306, "weight_percent": 43}, {"shift_eV": 0.362, "weight_percent": 53}]}, "gap_between_the_cell's_filled_and_empty_bands_at_the_k_points_run_eV": 2.524, "conduction_band_at_the_level_that_one_electron_for_each_dopant_would_reach": {"slope_over_the_undoped_band's": 0.97, "at_each_pair_of_k_points": [0.94, 0.98], "with_only_the_seven_nearest_put_down_to_the_array": 0.96, "with_the_array's_own_slowing": 0.98, "weight_kept_percent": 94, "on_the_dopant_percent": 1.7, "mostly_in_its_shell": "s", "on_the_replaced_atom_when_undoped_percent": 1.0}, "scattering_potential_for_electrons_eV_ang3": 44.0, "dopant's_own_levels": [{"shell": "p", "lies": "in the valence band", "mean_eV": -0.3, "range_eV": [-0.45, -0.14], "filled_percent": 100, "on_the_dopant_percent": 27}], "energies_looked_at_eV": [-1.8, 6.1], "notes": ["The cell's own gap is narrower than that between these edges, since other states lie between them."]}, "LAK, a meta-GGA made for gaps and bonding": {"k_mesh": "5×5×5, through Γ", "spin": "It was run without spin.", "outcome": "It gives no free carriers.", "undoped_gap_eV": 3.008, "gap_change_eV": -0.354, "conduction_edge": {"shift_eV": 0.007, "weight_kept_percent": 98, "on_the_dopant_percent": 1.2, "split_between": [{"shift_eV": -0.106, "weight_percent": 17}, {"shift_eV": -0.023, "weight_percent": 55}, {"shift_eV": 0.079, "weight_percent": 15}, {"shift_eV": 0.226, "weight_percent": 11}]}, "valence_edge": {"shift_eV": 0.361, "weight_kept_percent": 51, "on_the_dopant_percent": 19.0, "split_between": [{"shift_eV": -0.294, "weight_percent": 44}, {"shift_eV": 0.361, "weight_percent": 51}]}, "gap_between_the_cell's_filled_and_empty_bands_at_the_k_points_run_eV": 2.54, "conduction_band_at_the_level_that_one_electron_for_each_dopant_would_reach": {"slope_over_the_undoped_band's": 0.98, "at_each_pair_of_k_points": [0.95, 1.01], "with_only_the_seven_nearest_put_down_to_the_array": 0.98, "with_the_array's_own_slowing": 1.0, "weight_kept_percent": 94, "on_the_dopant_percent": 2.0, "mostly_in_its_shell": "s", "on_the_replaced_atom_when_undoped_percent": 0.9}, "scattering_potential_for_electrons_eV_ang3": 42.0, "dopant's_own_levels": [{"shell": "p", "lies": "in the valence band", "mean_eV": -0.28, "range_eV": [-0.42, -0.13], "filled_percent": 100, "on_the_dopant_percent": 27}], "energies_looked_at_eV": [-1.7, 6.2], "notes": ["The cell's own gap is narrower than that between these edges, since other states lie between them."]}, "agreement": "The methods agree on the number of free carriers. At the undoped lattice the gap narrows in HSE06, r²SCAN, TASK and LAK."}, "run_times": ["PBEsol relaxation of a doped cell in VASP, 12 runs (72 atoms): 144 to 454 s each on 8 vCPUs (AMD EPYC, Intel Xeon).", "r²SCAN relaxation of a doped cell in VASP, 4 runs (72 to 96 atoms): 511 to 1,478 s each on 16 vCPUs (AMD EPYC).", "r²SCAN relaxation of a doped cell in VASP (72 atoms): 1,361 s on 32 vCPUs (AMD EPYC).", "r²SCAN stress of the doped cell in VASP (96 atoms): 1,334 s on 32 vCPUs (AMD EPYC).", "r²SCAN stress of the undoped cell in VASP (96 atoms): 1,044 s on 32 vCPUs (AMD EPYC).", "r²SCAN bands of the doped cell in VASP (96 atoms): 763 s on 32 vCPUs (Intel Xeon).", "r²SCAN bands of the undoped cell in VASP (96 atoms): 635 s on 32 vCPUs (AMD EPYC).", "TASK bands of the doped cell in VASP (96 atoms): 992 s on 32 vCPUs (AMD EPYC).", "TASK bands of the undoped cell in VASP (96 atoms): 754 s on 32 vCPUs (AMD EPYC).", "LAK bands of the doped cell in VASP (96 atoms): 942 s on 32 vCPUs (AMD EPYC).", "LAK bands of the undoped cell in VASP (96 atoms): 668 s on 32 vCPUs (AMD EPYC).", "HSE06 bands of the doped cell in VASP (96 atoms): 2,773 s on 32 vCPUs (Intel Xeon).", "HSE06 bands of the undoped cell in VASP (96 atoms): 3,834 s on 32 vCPUs (AMD EPYC)."]}